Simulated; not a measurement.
{"formula": "HgCl", "space_group": "I4/mmm", "property": "relaxed structure and ground state", "method": {"name": "AM05", "program": "VASP 6.6.1", "in_general": "The crystal is relaxed with density functional theory in VASP, a plane-wave PAW code, using AM05, a GGA functional, with spin. DFT starts from a learned potential's guess (PET-MAD or PET-OMat) where that lies near the starting structure, and from the starting structure too where the guess goes far. A few collinear magnetic orders are tried wherever a moment survives, and the relaxation keeps the starting symmetry unless such an order lowers it. All this is at 0 K, for perfectly ordered crystals, without zero-point energy, spin–orbit coupling, a Hubbard U or long-range dispersion forces. VASP gives the energies, forces and stresses, and our own optimiser moves the atoms and the cell, with the stress corrected for the finite cutoff."}, "structure": {"cell": {"a": 4.679, "c": 10.908}, "sites": [["Hg", "4e", 0, 0, 0.1172], ["Cl", "4e", 0, 0, 0.3365]], "relaxed_in": "AM05", "starting_structure": "a measured one from the Crystallography Open Database", "before_relaxation": {"space_group": "I4/mmm", "cell": {"a": 4.479, "c": 10.905}, "sites": [["Hg", "4e", 0, 0, 0.119], ["Cl", "4e", 0, 0, 0.3356]]}}, "values": {"volume_Å3_per_atom": 29.85, "density_g_per_cm3": 6.57, "band_gap_eV": 2.97, "least_direct_gap_eV": 3.46, "magnetic_order": "none"}, "measured": ["Measured at an unlisted temperature: a = 4.479 Å and c = 10.905 Å (Calos et al., Zeitschrift für Kristallographie 187, 305, 1989; COD 9008395). The relaxed volume is 9.2% larger. In the measured cell, the relaxed fractional coordinates put every atom within 0.02 Å of its measured place."], "notes_on_the_results": {"notes": ["Relaxed HgCl: space group I4/mmm, 4 atoms in the primitive cell, 29.85 Å³ per atom, 6.57 g/cm³", "Neighbours: Hg has 1 Cl at 2.39 Å and 1 Hg at 2.56 Å (Cl–Hg–Hg 180°) [4 more Cl at 3.35 Å]. Cl has 1 Hg at 2.39 Å.", "The strongest bonds, judged by their lengths, form separate Hg₂Cl₂ groups, and the shortest contact between those is Hg–Cl at 3.35 Å.", "Elemental Cl couldn't be calculated in AM05, so there is no formation energy.", "Magnetism: no moments survive from a start with parallel spins.", "Band gap (AM05): 2.97 eV, indirect, from the zone-boundary point k = (0.5, 0, 0.5) to a point near k = (0, 0, 0.67). The least direct gap is 3.46 eV, at a point near k = (0.02, 0.02, 0.75). Here k is in the reciprocal axes of the conventional cell."]}, "run_times": {"this_calculation": ["VASP, AM05 single point (4 atoms, 75 k-points, spin-polarised, light settings): 20 s on 16 vCPUs (AMD EPYC).", "The learned potential PET-OMat, finite-difference Hessian to precondition DFT's relaxation, 2 runs (4 atoms): 9 s each on 4 vCPUs.", "VASP, AM05 relaxation, 2 runs (4 atoms): 53 s (75 k-points, 5 steps) and 60 s (200 k-points, 3 steps) on 16 vCPUs.", "VASP, AM05 single point with band energies (4 atoms, 75 k-points, bands at 123 k-points): 43 s on 16 vCPUs (AMD EPYC).", "Together these used 48 vCPU-minutes."]}}